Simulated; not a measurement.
{"property": "capture of carriers at a defect's level", "host": "monoclinic HfO₂", "formula": "HfO2", "space_group": "P2_1/c", "defect": "In on a site of Hf next to Nb on a site of Hf", "symbol": "In_Hf–Nb_Hf", "level": "(+1/0)", "series": ["Capture at the levels of In_Hf–Nb_Hf in monoclinic HfO₂", "Capture at the (+1/0) level of In_Hf in monoclinic HfO₂, alone and with a neighbouring defect", "Capture at the (+1/0) level of Nb_Hf in monoclinic HfO₂, alone and with a neighbouring defect"], "method": "Every value is calculated by DFT, and not measured, in our plane-wave PAW DFT code. Each is under its method's name: the screened hybrid HSE06; DD-r²SCAN, which is r²SCAN with a share of 1/ε∞ = 0.22 of unscreened exact exchange; the middle-range hybrid HISS; or plain r²SCAN, whose gap is too narrow. The cell has 144 sites, on r²SCAN's lattice, with one mean-value k-point and smooth cutoffs centred on 510 eV (HSE06 and HISS) and 540 eV (DD-r²SCAN and r²SCAN). Each charge's start came from a search of many sites, shapes and spins in r²SCAN and HSE06, on an earlier build. HSE06 relaxed those starts. To find two states that a downhill path joins, one charge's structure is then given the other charge and relaxed. Each method relaxed both states at those spins, and followed each along the line through the minima, with closed shells kept unpolarised. Lower electronic states were searched for at both minima's structures, and not at the other points. The points take a looser SCF tolerance than the default, which moved a test's energy by under 0.2 meV. Where the carrier leaves its orbital on the defect, the difference of the two curves is extended as a straight line. Levels have Kumagai and Oba's correction (Phys. Rev. B 89, 195205), and count from that method's own band edges. The ions beyond the cell are added, as a second vibration that a point charge displaces, to the relaxation energies, Huang–Rhys factors, light, barriers and cross-sections. Cross-sections follow Alkauskas, Yan and Van de Walle (Phys. Rev. B 90, 075202), on each method's anharmonic curves. All take HSE06's electron–phonon coupling with the bands within 26 meV of the edge, uncorrected for the cell's charge, and a point charge's Sommerfeld factor at HSE06's harmonic mean mass. That analysis is by our own code. There is no spin–orbit coupling, dispersion term, vibrational entropy or narrowing of the gap by vibrations.", "lab_check": {"result": "This kind missed most of the marks that were set before it was compared with measurements. Only its levels passed. The figures are HSE06's, mostly for Si, Ge and GaN, and no gate oxide or silicon nitride was checked.", "levels": "Passed in HSE06 and DD-r²SCAN, and missed in the other two. 55 of 57 were found, and missed by 0.13 eV on average (10% of the gap), and by up to 0.67. DD-r²SCAN's missed by 0.13, HISS's by 0.18 and r²SCAN's by 0.28. Differences within a host missed by 0.14 eV, which is 90% of their mean size, though those over 0.2 eV had the right sign in 93% of pairs. The only three in oxides (Ga₂O₃ and ZnO) were all about 0.4 eV too shallow (34 to 71% of their depth). HSE06's gaps of GaN and AlN are 8% too narrow, and the other hybrids' 5 to 16% too wide. Oxides' gaps may be further off.", "relaxation_energies": "Missed. 20 were too large by 0.17 eV on average (53% of the measured mean), as an offset and not a factor, and the other hybrids' were larger still. In GaN about 0.07 eV of that comes from how the measured ones are defined. Changes within a host were good to 28%, and those over 0.1 eV had the right sign in 96% of pairs. Ten phonon energies were 37% too low, largely as they leave out the ions beyond the cell.", "light": "Missed. All 16 energies were too low, by 0.45 eV on average (17%; DD-r²SCAN's missed by 12% and HISS's by 11%) and by up to 1.3 in ZnO, though changes over 0.2 eV within a host all had the right sign. Ten widths in GaN were within 11% on average, but their order was unreliable.", "cross_sections": "Missed badly. 30 of 44 got a value. The 16 that release under three times their relaxation energy were off by a median factor of 10, and by up to 10⁵. The other 14 were off by a median factor of about 6,000, and by up to 10¹⁰ or more, nearly all too low, as were all 7 at attractive centres.", "barriers": "Missed. The cross-sections' own had a value for only 11, which missed by 0.02 eV on average, or as much as their size. Of the 16 classical barriers on the curves, 8 were under 0.1 eV, and the rest were 0.12 to 2.3 eV. So a high barrier or a small cross-section here doesn't show that the real capture is slow."}, "known_error": "A random sample, of 69 levels of 25 defects, was repeated in HSE06 in a cell about twice as large, at one k-point. In gaps over 2 eV the levels moved by 0.3% of the gap on average, the relaxation energies by 1.5% of their mean and the barriers by 5% of theirs. In narrower gaps those were 1.3%, 7% and 27%, the last mostly in a few cases. Cross-sections typically moved under twofold, but at worst by over 10⁵ (in Ge). By the later, fuller set of those repeats, about one in nine distances between the minima, and one in seven Huang–Rhys factors, moved by 10% or more. Searching 26 crossings in all coordinates changed their barriers by about 20% of their mean, and lowered 5 by over 0.1 eV. In a small cell, VASP's HSE06 repeated 172 sums of the two relaxation energies to 0.3% of their mean in the wider gaps, and to 0.5% in the narrower. In one more it ended in another electronic state, and was 55% higher. A barrier that rests on an extended curve is rough. Searching 61 defects again, with three times the random moves, found a lower state at 7 of their 183 stable charges (4%).", "definitions": "Q is the mass-weighted distance along the straight line from the higher charge's minimum (x = 0) to the lower's (x = 1). A charge's relaxation energy is its energy at the other's structure above its own minimum. Its phonon energy is from the cell's curvature along Q about that minimum, and its Huang–Rhys factor counts the phonons in its relaxation. A barrier on the curves is the least classical energy at which the two states meet, with the carrier at its band's edge. Tunnelling or a crossing off the line can make a real activation energy far lower, and a repulsive centre's field adds to it. Marcus's is (released − λ)²/4λ, for the mean relaxation energy λ, where the two are within twofold. A capture is inverted if it releases more than the final charge's relaxation energy. Light's energies are vertical ones, between the level and that band's edge. They're given where they lie in the gap and both charges keep the carrier on the defect, and don't show that it glows. A width is at half height, for a Gaussian. It takes one vibration along the line for all those in the cell, and so is narrower than they would give wherever soft and stiff ones both take part. A cross-section is for direct capture by many phonons alone, into one final structure, and is the coefficient over √(3kT/m), with the density-of-states mass. It leaves out capture through excited or hydrogen-like states, other vibrations, Auger capture and light, so a real one can be far larger. The carrier is taken to be in its band, though many oxides trap holes by themselves. A host's atom between the sites, with an empty site beside it, has sometimes just swung aside by about 1 Å, with its bonds whole. A small v is a vacancy.", "notes_with_values_in_HSE06_unless_they_name_another_method": ["In this host HSE06 traps a hole with no defect, about 0.11 eV from its band's edge. So a defect binds one only by as much as its level is deeper than that.", "Some of these results are doubtful; see the notes after them."], "band_gap_eV": {"HSE06": 5.72, "DD-r²SCAN": 6.58, "HISS": 6.58, "r²SCAN": 4.59}, "level_above_valence_band_eV": {"HSE06": 0.4, "DD-r²SCAN": 0.89, "HISS": 0.93}, "distance_between_the_minima_u½Å": {"HSE06": 3.22, "DD-r²SCAN": 3.35, "HISS": 3.45}, "longest_move_of_an_atom_Å": {"HSE06": 0.17, "DD-r²SCAN": 0.17, "HISS": 0.18}, "part_of_each_relaxation_energy_from_ions_beyond_the_cell_eV": 0.28, "states": [{"charge": 1, "net_spin_μB": 1, "structure_in_HSE06": "One Nb lies on a 7-fold site of Hf, with 7 O at 1.87 to 2.26 Å. One In lies on a 7-fold site of Hf, with 7 O at 2.08 to 2.33 Å. Those two atoms are 3.44 Å apart.", "relaxation_is_a_rough_one_from_an_extended_curve_in": "HSE06, DD-r²SCAN and HISS", "relaxation_energy_eV": {"HSE06": 1.07, "DD-r²SCAN": 1.16, "HISS": 1.36}, "phonon_energy_meV": {"HSE06": 26, "DD-r²SCAN": 27, "HISS": 28}, "Huang_Rhys_factor": {"HSE06": 34.0, "DD-r²SCAN": 36.0, "HISS": 42.0}}, {"charge": 0, "net_spin_μB": 0, "structure_in_HSE06": "One Nb lies on a 7-fold site of Hf, with 7 O at 1.87 to 2.27 Å. One In lies on a 7-fold site of Hf, with 7 O at 2.08 to 2.35 Å. Those two atoms are 3.43 Å apart.", "relaxation_energy_eV": {"HSE06": 1.26, "DD-r²SCAN": 1.35, "HISS": 1.44}, "phonon_energy_meV": {"HSE06": 29, "DD-r²SCAN": 29, "HISS": 30}, "Huang_Rhys_factor": {"HSE06": 37.0, "DD-r²SCAN": 40.0, "HISS": 42.0}}], "electron_capture": {"reaction": "In_Hf–Nb_Hf(+1) + e⁻ → In_Hf–Nb_Hf(0)", "centre": "attractive", "energy_released_eV": {"HSE06": 5.32, "DD-r²SCAN": 5.69, "HISS": 5.65}, "barrier_on_the_curves_eV": {"HSE06": "over 2.5", "DD-r²SCAN": "over 2.5", "HISS": "over 2.5"}, "Marcus's_barrier_eV": {"HSE06": "over 2.5", "DD-r²SCAN": "over 2.5", "HISS": "over 2.5"}, "emitted_light_eV": {"HSE06": 4.06, "DD-r²SCAN": 4.34, "HISS": 4.21}, "its_width_at_0_K_eV": {"HSE06": 0.53, "DD-r²SCAN": 0.54, "HISS": 0.55}, "doubts_on_the_cross_section": "In HSE06 the capture releases over three times its relaxation energy, where one vibration gives far too little, and other routes usually take over. An attractive centre often captures much faster through its hydrogen-like states.", "direct_multiphonon_cross_section_at_300_K_cm²": {"HSE06": "under 1e-24", "DD-r²SCAN": "under 1e-24", "HISS": "under 1e-24"}, "in_HSE06": {"coupling_eV_per_u½Å": 0.0056, "coupling_taken_at": "In_Hf–Nb_Hf(+1)", "Sommerfeld_factor_at_300_K": 10.0}}, "hole_capture": {"reaction": "In_Hf–Nb_Hf(0) + h⁺ → In_Hf–Nb_Hf(+1)", "centre": "neutral", "energy_released_eV": {"HSE06": 0.4, "DD-r²SCAN": 0.89, "HISS": 0.93}, "barrier_rests_on_an_extended_curve_in": "HSE06, DD-r²SCAN and HISS", "barrier_on_the_curves_eV": {"DD-r²SCAN": 0.02, "HISS": 0.04}, "Marcus's_barrier_eV": {"HSE06": 0.13, "DD-r²SCAN": 0.03, "HISS": 0.04}, "absorbed_light_that_frees_the_carrier_eV": {"HSE06": 1.66, "DD-r²SCAN": 2.24, "HISS": 2.37}, "doubts_on_the_cross_section": "A value over 1.4e-14 cm² passes what s-wave scattering allows at 300 K, so it only shows that the capture is very fast.", "direct_multiphonon_cross_section_at_300_K_cm²": {"HSE06": 1.3e-15, "DD-r²SCAN": 5.7e-14, "HISS": 2.6e-14}, "its_range_among_the_hybrids_in_decades": 1.6, "in_HSE06": {"coupling_eV_per_u½Å": 0.052, "coupling_taken_at": "In_Hf–Nb_Hf(+1)", "Sommerfeld_factor_at_300_K": 1.0, "coefficient_at_300_K_cm³_per_s": 8.4e-09, "cross_section_cm²": {"150 K": 2.9e-16, "450 K": 2.6e-15}, "its_activation_energy_near_300_K_eV": 0.05}}, "agreement_between_methods": {"the_level_lies": {"in the gap's lower half": "HSE06, DD-r²SCAN and HISS"}, "the_lower_barrier_on_the_curves_is": {"the hole's": "HSE06, DD-r²SCAN and HISS"}, "the_electron's_capture_is": {"inverted": "HSE06, DD-r²SCAN and HISS"}, "the_hole's_capture_is": {"not inverted": "HSE06, DD-r²SCAN and HISS"}, "range_of_λ_among_the_hybrids_as_percent_of_its_mean": 18}, "atoms_in_HSE06": {"orbital_that_takes_the_carrier": "By Löwdin's projections at x = 0.5 and one k-point, which can make like atoms differ, it has 62% on O10 (mostly p), 8% on O13 (mostly p) and 7% on O14 (mostly p), and 6% on the half of the atoms that is furthest from the defect.", "bonds_and_near_distances_that_change_most_Å_from_+1_to_0": ["Hf1–O10 2.234 → 2.094", "Hf2–O10 2.147 → 2.011", "Hf2–O15 2.171 → 2.274", "O10–In1 2.204 → 2.102", "Hf2–O16 2.080 → 2.179", "O9–In1 2.193 → 2.274"], "columns": "atom | place at x = 0, in Å from the defect's middle | move to x = 1, in Å | moments at x = 0 and 1, in μB | Bader charges likewise", "nearest_atoms": ["Nb1 | -0.17 1.12 1.29 | 0.01 0.00 -0.01 | 0.00 0.00 | 2.94 2.94", "In1 | 0.17 -1.12 -1.29 | 0.08 0.07 -0.04 | 0.01 0.00 | 2.06 2.05", "O1 | 0.98 -0.21 0.66 | 0.00 -0.02 0.04 | 0.01 0.00 | -1.23 -1.23", "O2 | 1.42 2.25 1.59 | 0.01 -0.01 -0.02 | 0.00 0.00 | -1.29 -1.30", "O3 | -0.80 2.56 -0.04 | 0.00 0.01 0.00 | 0.00 0.00 | -1.36 -1.36", "O4 | 0.51 0.54 3.16 | -0.01 0.02 0.01 | 0.00 0.00 | -1.31 -1.32", "O5 | -1.70 0.08 2.23 | 0.00 0.00 0.00 | 0.00 0.00 | -1.35 -1.36", "O6 | 2.02 -2.04 -1.00 | 0.00 -0.06 0.04 | 0.02 0.00 | -1.33 -1.34", "O7 | -0.47 -2.52 -2.77 | 0.02 0.02 -0.01 | 0.00 0.00 | -1.38 -1.38", "O8 | -1.33 0.14 -0.28 | 0.01 0.01 0.00 | 0.00 0.00 | -1.36 -1.36", "O9 | -0.90 -2.60 -0.08 | 0.02 0.02 -0.01 | 0.00 0.00 | -1.38 -1.38", "O10 | 1.47 0.51 -2.02 | -0.06 0.05 -0.02 | 0.79 0.00 | -0.81 -1.34", "O11 | -1.26 2.69 2.50 | 0.00 0.01 0.00 | 0.00 0.00 | -1.39 -1.39", "O12 | -0.89 0.08 -2.99 | -0.07 0.01 -0.01 | 0.00 0.00 | -1.39 -1.39", "Hf1 | 0.64 1.20 -3.98 | 0.03 -0.05 0.07 | 0.00 0.00 | 2.77 2.77", "O13 | 1.93 3.00 -1.01 | 0.04 0.11 -0.01 | 0.06 0.00 | -1.33 -1.36", "O14 | 1.83 -0.33 -4.58 | 0.01 -0.01 -0.08 | 0.05 0.00 | -1.34 -1.36", "Hf2 | 3.26 1.65 -1.75 | -0.15 -0.07 -0.01 | 0.00 0.00 | 2.76 2.77", "O15 | 4.28 2.66 -0.12 | -0.02 -0.02 0.01 | 0.00 0.00 | -1.41 -1.41", "O16 | 4.74 2.74 -2.73 | -0.04 -0.03 0.00 | 0.00 0.00 | -1.40 -1.41"]}, "curves_in_HSE06": {"columns": "x | Q in u½Å | the cell's energy in eV above its own minimum, of In_Hf–Nb_Hf(+1) | of In_Hf–Nb_Hf(0). Brackets mark a point that the curve leaves out, as one charge's electrons are changing their state there or before it, and a dash one that wasn't obtained.", "points": ["-1.71 | -5.52 | 2.601 | 6.599", "-1.26 | -4.06 | 1.401 | 4.676", "-0.83 | -2.68 | 0.604 | 3.132", "-0.42 | -1.35 | 0.151 | 1.920", "0.00 | 0.00 | 0.000 | 0.979", "0.25 | 0.81 | 0.051 | 0.559", "0.50 | 1.61 | 0.192 | 0.253", "0.75 | 2.42 | (0.372) | 0.064", "1.00 | 3.22 | (0.434) | 0.000", "1.37 | 4.42 | (0.577) | 0.148", "1.74 | 5.61 | (1.015) | 0.612", "2.11 | 6.80 | (1.787) | 1.414", "2.48 | 8.00 | (2.957) | 2.616"]}, "host_crystal": {"primitive_cell_Å": ["5.1136 0.0000 -0.0068", "0.0000 5.1816 0.0000", "-0.8647 0.0000 5.2237"], "supercell_matrix": [[-1, 2, -1], [1, 2, 1], [2, -1, -1]], "nearest_image_Å": 12.4, "means_over_directions_in_r²SCAN": {"optical_permittivity": 4.55, "static_permittivity": 17.6, "mean_longitudinal_optical_phonon_meV": 83}, "masses_of_one_band_and_valley_in_HSE06": {"electron": {"density_of_states": 1.6, "harmonic_mean": 1.3}, "hole": {"density_of_states": 3.1, "harmonic_mean": 2.7}}}, "notes_on_the_results": {"notes_with_values_in_HSE06_unless_they_name_another_method": ["In r²SCAN a carrier spread over the cell on relaxing, so there are no values.", "With no defect, this host traps two holes in HSE06 as an O–O bond, and this level is little deeper than that, if at all. "]}, "run_times": ["HSE06 relaxation and search for lower electronic states in our DFT code, 3 runs (144 atoms): 29 to 43 s each on one H100.", "HSE06 in our DFT code: both charges' relaxations, the points of both curves, and the searches for lower electronic states (144 atoms): 330 s on one H100.", "HSE06 relaxation of the perfect supercell, and band edges in the primitive cell, in our DFT code (144 atoms): 19 s on one H200.", "HSE06 electron–phonon couplings with the band edges in our DFT code (144 atoms): 130 s on one H100.", "DD-r²SCAN in our DFT code: both charges' relaxations, the points of both curves, and the searches for lower electronic states (144 atoms): 347 s on one H100.", "DD-r²SCAN relaxation of the perfect supercell, and band edges in the primitive cell, in our DFT code (144 atoms): 17 s on one H200.", "HISS in our DFT code: both charges' relaxations, the points of both curves, and the searches for lower electronic states (144 atoms): 347 s on one H100.", "HISS relaxation of the perfect supercell, and band edges in the primitive cell, in our DFT code (144 atoms): 49 s on one H200.", "r²SCAN in our DFT code: both charges' relaxations, the points of both curves, and the searches for lower electronic states (144 atoms): 1,185 s on 32 vCPUs (AMD EPYC 9755).", "r²SCAN relaxation of the perfect supercell, and band edges in the primitive cell, in our DFT code (144 atoms): 20 s on 32 vCPUs (AMD EPYC)."]}